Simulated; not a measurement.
{"material": "amorphous SiO₂/largely crystalline HfO₂ with an oxide layer of 75% Sc and 25% Nb", "family": "dipole layers between amorphous silica and largely crystalline hafnia", "design": {"dopant": "Sc", "codopant": "Nb", "share": 25}, "added_cations_1e14_per_cm2": {"Nb": 1.81, "Sc": 5.44}, "method": "Learned potentials made this structure. NEP89 quenched the two films, and PET-MAD relaxed them, and then, with every mass set to 25 u, melted the middle of the stack at 5000 K, held it at 3200 K for 4.5 ps, cooled it to 1400 K in 9 ps and then to 100 K, and relaxed it. r²SCAN at 500 eV (PAW, Γ point, dipole correction) then relaxed it for up to 12 steps, towards 0.12 eV/Å. Atoms tagged 0 stayed where the potentials put them, and those tagged 2 moved as one body. The undoped stacks' and crystalline oxides' values were calculated beforehand in the DFT code, with the same PAW files. A threshold shift is the vacuum step of a blank, which is the same stack with a layer of HfO₂, less this stack's.", "check_against_measurements": "This method missed its check: for six elements, differences between mean shifts were 0.32 V off, where 0.25 was allowed and predicting no change gives 0.44. That supports a large change's direction, and not its size. The other quantities are unchecked. No measured shift was compared for Nb. Measured with Sc alone, in other stacks: −0.05 V for a whole film of its oxide, with fixed charge taken out (Adachi et al., ECS Transactions 11(4), 157, 2007).", "limits": "There is no silicon channel, gate metal or fixed charge, and the layer was put at the interface by hand. The potentials have no explicit long-range electrostatics. PET-MAD's energies favour large dipoles more than r²SCAN's do, so it probably exaggerates differences between layers. The slab's free faces can set its gap. The melt's height is fixed by an assumed volume for each oxide, which the added thickness mostly repeats.", "note": "This is one small glass. Its step scatters from glass to glass by 0.6 to 1.2 V, depending on the layer, so only the mean of many is a prediction. A state's shares are as the DFT code divides it among the atoms, and another division would give other shares.", "zero_of_the_shifts": "The blank only adds HfO₂ to HfO₂, which should shift nothing, yet its vacuum step lies 0.26 ± 0.05 V from that of the stack with no layer, for an unknown cause. So the zero of these shifts is unsure by about that much, and those from the blank were mostly more negative than the measured ones. This layer's mean shift is negative from the blank and positive from the stack with no layer, so the calculation doesn't show which way it moves a threshold.", "threshold_shift_of_all_cells_V": {"mean": -0.209, "standard_error": 0.058, "cells": 128, "mean_from_the_stack_with_no_layer": 0.055}, "r2SCAN": {"vacuum_step_hafnia_less_silica_eV": -1.671, "slab_gap_eV": 3.742, "highest_filled_state_shares": {"Si": 0.03, "O": 0.95, "Hf": 0.0, "Sc": 0.02, "Nb": 0.0}, "lowest_empty_state_shares": {"Si": 0.0, "O": 0.29, "Hf": 0.01, "Sc": 0.12, "Nb": 0.57}, "threshold_shift_V": -0.242, "largest_force_left_eV_per_angstrom": 0.104, "dopants": {"Nb": {"effective_coordination_number": 4.82, "oxygen_bond_angstrom": 1.951, "share_of_its_oxygens_on_Si": 0.4, "share_of_its_oxygens_on_Hf": 0.2}, "Sc": {"effective_coordination_number": 4.96, "oxygen_bond_angstrom": 2.09, "share_of_its_oxygens_on_Si": 0.41, "share_of_its_oxygens_on_Hf": 0.48}}, "Si_O_Si_bridges": 41, "oxygens_on_one_Si": 14, "O_O_bonds": 0}, "structure_from_the_learned_potentials": {"cell_angstrom": [10.5, 10.5, 29.0], "elements": "Si Si O O O O Si Si O Si Si Si O O Si O O O O O Si Si Si O Si Si O O Si Si O Si O O O O O Si Si O O O O O O O O O O O Si O Si O O O Si O O O Si O O O O O O O O Si Si O O O O O O O O Hf Hf O Hf Hf O O Hf O O Hf Hf O O O Hf O O O O O O O Hf O O Hf Hf Hf Hf O O Hf Hf O O O Hf Hf O O O O O O Hf O O Hf Hf O O O O Hf O O Hf O O O Hf O Hf O O O Sc O O O Sc Sc O Sc O O Sc Sc O O O O Nb O O Nb", "tags": "0101000101110111110101010110000011101111000110111011010110100001100110101222221122222221122112121212111111122221122122211121221212122111112211111111111111111111111111", "positions_angstrom": [[0.085, 1.847, 6.299], [1.145, 8.228, 9.346], [5.733, 1.923, 8.962], [3.697, 2.469, 12.372], [9.48, 2.924, 5.668], [9.494, 8.159, 6.239], [8.336, 3.964, 6.295], [7.707, 9.44, 11.439], [6.788, 7.422, 6.01], [3.196, 3.698, 11.347], [6.774, 1.386, 10.08], [4.754, 1.212, 12.078], [6.843, 3.628, 5.72], [2.857, 7.092, 13.988], [3.507, 9.242, 10.875], [1.858, 8.64, 15.494], [5.29, 4.313, 17.746], [8.278, 10.239, 12.705], [8.656, 5.58, 6.191], [2.526, 0.324, 14.6], [0.212, 9.227, 6.59], [0.142, 3.911, 11.273], [4.4, 2.756, 8.567], [1.65, 3.484, 11.011], [8.275, 7.118, 6.671], [8.873, 7.361, 9.737], [1.904, 9.133, 10.486], [4.267, 8.167, 5.228], [3.259, 9.254, 5.978], [3.869, 7.798, 8.346], [1.657, 8.867, 5.867], [5.261, 3.991, 5.982], [0.761, 0.116, 17.816], [6.087, 5.723, 12.444], [6.794, 10.293, 10.387], [4.216, 2.88, 5.356], [4.049, 0.289, 10.915], [0.023, 2.85, 13.878], [7.345, 6.602, 12.103], [3.862, 3.428, 9.903], [1.594, 2.156, 5.75], [10.28, 0.24, 6.103], [2.362, 7.375, 8.774], [4.404, 8.308, 9.838], [4.836, 0.583, 13.57], [8.092, 7.309, 8.292], [8.299, 1.765, 9.621], [6.121, 1.912, 11.507], [3.447, 5.065, 12.079], [3.715, 9.208, 7.549], [5.622, 0.319, 16.344], [8.836, 8.818, 10.444], [5.203, 6.975, 5.907], [8.112, 6.288, 10.687], [8.313, 3.641, 7.876], [8.0, 7.825, 17.883], [1.626, 7.074, 15.044], [0.012, 2.103, 7.901], [10.487, 7.128, 9.671], [4.516, 6.73, 7.347], [3.172, 1.799, 6.027], [5.078, 5.465, 5.282], [3.427, 1.845, 7.638], [0.026, 5.327, 12.077], [9.906, 3.792, 9.86], [3.462, 0.288, 5.471], [4.916, 3.97, 7.594], [6.884, 8.167, 12.041], [10.068, 2.819, 12.329], [9.313, 2.744, 8.769], [9.887, 5.708, 13.53], [0.502, 9.185, 8.209], [0.386, 2.431, 19.592], [4.3, 4.244, 21.959], [1.823, 2.488, 23.717], [4.632, 5.994, 23.771], [9.882, 2.486, 23.772], [1.823, 5.991, 23.718], [5.09, 7.92, 14.676], [1.378, 3.908, 16.346], [3.189, 9.49, 22.244], [7.072, 9.492, 23.716], [5.777, 7.74, 23.346], [0.526, 4.236, 23.346], [4.3, 0.742, 21.96], [1.772, 7.741, 21.758], [0.525, 7.737, 23.345], [1.868, 5.847, 16.051], [0.073, 2.354, 16.639], [0.528, 0.737, 23.347], [8.44, 9.489, 22.244], [0.144, 4.485, 17.981], [5.401, 7.631, 17.865], [9.552, 0.738, 21.959], [3.977, 2.598, 18.223], [7.022, 7.737, 21.758], [5.901, 0.153, 17.944], [1.823, 9.489, 23.717], [8.149, 9.432, 19.985], [7.074, 5.992, 23.718], [4.754, 4.127, 14.696], [0.304, 9.51, 19.916], [6.763, 4.186, 19.618], [8.05, 4.234, 18.075], [5.678, 2.408, 19.435], [1.405, 7.775, 19.671], [1.424, 4.293, 19.717], [3.188, 5.993, 22.244], [5.775, 0.74, 23.346], [4.631, 9.49, 23.771], [7.07, 2.489, 23.716], [4.178, 9.381, 18.482], [9.538, 9.447, 18.146], [9.883, 5.987, 23.769], [1.772, 4.24, 21.761], [5.18, 1.869, 16.183], [8.439, 2.487, 22.245], [8.439, 5.988, 22.244], [4.629, 2.493, 23.772], [5.577, 9.352, 19.942], [2.902, 2.615, 20.037], [2.748, 4.379, 18.132], [9.55, 4.236, 21.96], [8.48, 0.832, 18.207], [3.189, 2.492, 22.244], [7.022, 0.739, 21.76], [8.126, 2.532, 20.111], [5.774, 4.241, 23.347], [9.398, 2.664, 18.221], [7.02, 4.241, 21.761], [8.111, 6.036, 20.063], [1.772, 0.742, 21.759], [9.55, 7.739, 21.957], [6.816, 7.735, 19.6], [2.925, 7.717, 18.252], [2.901, 5.944, 20.123], [6.972, 0.696, 19.621], [5.591, 5.937, 19.783], [4.301, 7.742, 21.957], [9.882, 9.487, 23.771], [1.586, 0.652, 19.612], [0.345, 6.008, 19.995], [4.073, 6.027, 18.476], [2.851, 9.449, 20.116], [2.838, 2.579, 16.474], [6.757, 5.879, 15.802], [8.455, 0.222, 14.568], [6.831, 10.055, 15.596], [4.347, 9.778, 16.262], [9.944, 4.326, 14.475], [3.559, 2.092, 14.581], [0.814, 0.343, 15.831], [3.619, 8.869, 12.454], [4.491, 5.864, 13.503], [3.274, 0.71, 18.388], [8.436, 6.352, 13.308], [6.489, 7.833, 16.141], [9.415, 6.084, 18.486], [10.073, 1.396, 14.402], [9.582, 9.778, 16.002], [0.196, 6.858, 14.321], [0.086, 7.687, 18.084], [3.547, 9.07, 14.349], [1.586, 3.097, 14.335], [7.513, 2.979, 15.426], [6.225, 4.088, 15.906]]}, "structure_after_r2SCAN": {"cell_angstrom": [10.5, 10.5, 29.0], "elements": "Si Si O O O O Si Si O Si Si Si O O Si O O O O O Si Si Si O Si Si O O Si Si O Si O O O O O Si Si O O O O O O O O O O O Si O Si O O O Si O O O Si O O O O O O O O Si Si O O O O O O O O Hf Hf O Hf Hf O O Hf O O Hf Hf O O O Hf O O O O O O O Hf O O Hf Hf Hf Hf O O Hf Hf O O O Hf Hf O O O O O O Hf O O Hf Hf O O O O Hf O O Hf O O O Hf O Hf O O O Sc O O O Sc Sc O Sc O O Sc Sc O O O O Nb O O Nb", "tags": "0101000101110111110101010110000011101111000110111011010110100001100110101222221122222221122112121212111111122221122122211121221212122111112211111111111111111111111111", "positions_angstrom": [[0.085, 1.847, 6.299], [1.137, 8.218, 9.343], [5.733, 1.923, 8.962], [3.65, 2.348, 12.282], [9.48, 2.924, 5.668], [9.494, 8.159, 6.239], [8.336, 3.964, 6.295], [7.586, 9.367, 11.409], [6.788, 7.422, 6.01], [3.097, 3.577, 11.311], [6.787, 1.34, 10.04], [4.789, 1.159, 12.033], [6.843, 3.628, 5.72], [2.551, 6.866, 13.816], [3.516, 9.16, 10.869], [1.614, 8.329, 15.453], [4.992, 3.935, 17.51], [7.973, 10.253, 12.676], [8.656, 5.58, 6.191], [2.36, -0.043, 14.316], [0.212, 9.227, 6.59], [0.08, 3.803, 11.225], [4.4, 2.756, 8.567], [1.561, 3.282, 10.996], [8.275, 7.118, 6.671], [8.858, 7.324, 9.743], [1.909, 9.104, 10.496], [4.267, 8.167, 5.228], [3.259, 9.254, 5.978], [3.869, 7.798, 8.346], [1.657, 8.867, 5.867], [5.261, 3.991, 5.982], [0.499, -0.248, 17.56], [5.918, 5.614, 12.287], [6.77, 10.23, 10.279], [4.216, 2.88, 5.356], [4.085, 0.185, 10.924], [-0.15, 2.555, 13.68], [7.216, 6.47, 12.007], [3.81, 3.418, 9.88], [1.594, 2.156, 5.75], [10.28, 0.24, 6.103], [2.362, 7.375, 8.774], [4.424, 8.254, 9.831], [4.872, 0.6, 13.54], [8.092, 7.309, 8.292], [8.313, 1.74, 9.605], [6.147, 1.86, 11.472], [3.265, 4.935, 12.078], [3.715, 9.208, 7.549], [5.385, -0.059, 16.17], [8.797, 8.749, 10.516], [5.203, 6.975, 5.907], [8.075, 6.212, 10.637], [8.313, 3.641, 7.876], [7.722, 7.447, 17.621], [1.418, 6.769, 14.987], [0.012, 2.103, 7.901], [10.477, 7.122, 9.682], [4.516, 6.73, 7.347], [3.172, 1.799, 6.027], [5.078, 5.465, 5.282], [3.427, 1.845, 7.638], [-0.034, 5.17, 12.105], [9.893, 3.846, 9.796], [3.462, 0.288, 5.471], [4.916, 3.97, 7.594], [6.808, 8.051, 11.998], [9.877, 2.67, 12.149], [9.313, 2.744, 8.769], [9.688, 5.438, 13.505], [0.502, 9.185, 8.209], [0.052, 2.06, 19.303], [3.93, 3.84, 21.685], [1.454, 2.085, 23.443], [4.263, 5.59, 23.497], [9.512, 2.083, 23.498], [1.454, 5.587, 23.444], [4.843, 7.461, 14.611], [1.137, 3.564, 16.115], [2.82, 9.087, 21.97], [6.703, 9.088, 23.442], [5.408, 7.336, 23.072], [0.156, 3.832, 23.072], [3.93, 0.338, 21.686], [1.402, 7.338, 21.484], [0.155, 7.334, 23.071], [1.822, 5.5, 15.898], [-0.158, 1.99, 16.383], [0.158, 0.333, 23.073], [8.071, 9.086, 21.97], [-0.194, 4.135, 17.693], [5.125, 7.233, 17.595], [9.182, 0.334, 21.685], [3.68, 2.202, 17.979], [6.653, 7.333, 21.484], [5.64, -0.324, 17.761], [1.454, 9.085, 23.443], [7.8, 9.044, 19.721], [6.704, 5.589, 23.444], [4.689, 3.763, 14.594], [-0.035, 9.132, 19.633], [6.424, 3.804, 19.336], [7.651, 3.761, 17.712], [5.361, 2.008, 19.197], [1.075, 7.404, 19.395], [1.077, 3.913, 19.455], [2.819, 5.589, 21.97], [5.405, 0.336, 23.072], [4.262, 9.086, 23.497], [6.7, 2.085, 23.442], [3.875, 8.976, 18.258], [9.252, 9.098, 17.847], [9.513, 5.584, 23.495], [1.403, 3.836, 21.487], [4.97, 1.519, 16.147], [8.069, 2.083, 21.971], [8.07, 5.584, 21.97], [4.26, 2.09, 23.498], [5.202, 8.88, 19.743], [2.55, 2.206, 19.788], [2.427, 3.954, 17.898], [9.18, 3.832, 21.686], [8.187, 0.464, 17.95], [2.82, 2.088, 21.97], [6.652, 0.336, 21.486], [7.807, 2.167, 19.834], [5.405, 3.838, 23.073], [9.101, 2.277, 17.903], [6.65, 3.838, 21.487], [7.764, 5.601, 19.758], [1.403, 0.338, 21.485], [9.181, 7.335, 21.683], [6.477, 7.344, 19.332], [2.624, 7.332, 18.01], [2.555, 5.543, 19.843], [6.691, 0.334, 19.372], [5.237, 5.546, 19.527], [3.931, 7.338, 21.683], [9.512, 9.084, 23.497], [1.283, 0.283, 19.341], [-0.006, 5.638, 19.718], [3.741, 5.631, 18.194], [2.498, 9.057, 19.852], [2.556, 2.173, 16.235], [6.641, 5.393, 15.631], [8.084, 0.286, 14.525], [6.582, 9.668, 15.429], [4.066, 9.465, 16.045], [9.759, 4.003, 14.387], [3.391, 1.795, 14.398], [0.572, -0.015, 15.565], [3.658, 8.684, 12.417], [4.398, 5.624, 13.475], [3.008, 0.316, 18.165], [8.246, 6.083, 13.244], [6.346, 7.409, 15.931], [9.108, 5.733, 18.198], [9.944, 1.075, 14.129], [9.282, 9.574, 15.791], [-0.073, 6.534, 14.427], [-0.206, 7.314, 17.783], [3.284, 8.708, 14.267], [1.413, 2.825, 14.108], [7.357, 2.33, 15.245], [6.138, 3.605, 15.788]]}, "run_times": ["melt and quench of 2 cells with the learned potential PET-MAD, 64 runs (166 atoms): 2,977 to 4,756 s each on 4 vCPUs (AMD EPYC, Intel Xeon).", "r²SCAN relaxation, 128 runs (166 atoms): 106 to 1,069 s each on 16 vCPUs (AMD EPYC, Intel Xeon).", "HSE06 single point, 4 runs (166 atoms): 467 to 502 s each on 16 vCPUs (AMD EPYC)."]}